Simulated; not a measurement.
{"formula": "Ge", "space_group": "Fd-3m", "property": "point defect", "of": {"defect": "interstitial Li"}, "method": {"name": "HSE06 supercell at one k-point, with the atoms relaxed from where r²SCAN left them after a search in PBEsol, and corrected for its size, with r²SCAN's changes of energy in a larger supercell of 128 atoms", "program": "VASP 6.6.1, with our DFT code for the band gap and the permittivities, and pydefect 0.10.1 for the correction", "known_error": "This sort of defect wasn't checked systematically, but donors' levels deeper than 0.1 eV were 0.3 eV from measured ones on average, and anion vacancies' 0.5 eV; those tests had no larger supercell and no relaxation in the hybrid. This method failed a later check on impurities in Ge, which was that check's only host with a gap under 1 eV. It missed 9 of 19 measured levels, and we allowed at most a fifth. With each missed one put at a band edge, it was off by 31% of the gap on average, and a guess of mid-gap by 24%. That leaves out 11 more, which it hadn't settled or hadn't been run for."}, "notes": ["A shallow level's depth isn't the hybrid's own, since the model takes its mass and permittivity from the study in r²SCAN."], "caution": "Some of these results are doubtful; see the notes after them.", "values": {"host_band_gap_eV": 0.77, "stable_charges": [1, 0], "transition_levels": [{"charges": "+1/0", "above_valence_band_eV": 0.77, "below_conduction_band_eV": 0.0, "kind": "shallow donor"}]}, "measured": ["Measured on Ge (Fd-3m): defect level below the conduction band 0.0093 eV (for Li, donor, interstitial).", "Measured on Ge (Fd-3m): defect level below the conduction band 0.0093 eV (for Li, donor, interstitial, dilute limit)."], "structure": {"origin_choice": 2, "cell": {"a": 5.673}, "sites": [["Ge", "8a", 0.125, 0.125, 0.125]], "relaxed_in": "r²SCAN", "starting_structure": "a measured one from the Crystallography Open Database"}, "ground_state": {"method": "r²SCAN", "program": "our DFT code", "energy_above_hull_meV_per_atom": 0, "magnetic_order": "none"}, "notes_on_the_results": {"notes": ["Charges from +1 to −1 were calculated, in a supercell of 54 atoms whose images lie 12.0 Å apart. There, at one mean-value k-point, away from Γ, VASP relaxed five defect structures with PBEsol, and then, with r²SCAN, the best at each charge that the defect held. A relaxation stops, often at its first step in the second functional, once it is predicted to gain under 4 meV more in the first or 8 meV in the second, and that gain is counted. One that runs out of steps may have up to 50 meV left. The size correction (after Kumagai and Oba) uses a static permittivity of 17.5. Across a direct gap of only 0.37 eV that permittivity may be too large, and so the correction too small.", "VASP then relaxed the perfect cell and two of the defect's structures in HSE06, on the same lattice. The perfect cell's atoms hardly moved. The valence-band top is the perfect cell's highest level, moved by r²SCAN's step from its k-point to the true top, and the gap of 0.8 eV is HSE06's by our DFT code.", "With r²SCAN, VASP also relaxed the states that are stable or nearly so in a larger supercell, of 128 atoms whose images lie 16.0 Å apart, and corrected them likewise. That changed their energies by −0.01 eV at +1. HSE06 wasn't run in that cell, and its energies at those charges are given the same changes.", "As the Fermi level rises through the gap, the defect's charge goes from +1 to 0. (+1/0) is shallow: no deeper state of its electron was found, and a hydrogen-like model with a calculated band mass of 0.048 free-electron masses binds it by under 0.01 eV. No negative state was found to be stable in the gap.", "Counting from the valence-band top, the study from r²SCAN's energies, in the same gap, has (+1/0) shallow, under 0.01 eV from the conduction-band bottom by a hydrogen-like model.", "At a charge of +1, it has 10 Ge at 2.52 to 2.87 Å.", "In HSE06 some of the charge is in a band at a charge of 0, so that state is left out.", "The defect's own relaxation in HSE06 gained 0.00 eV at +1.", "These further numbers aren't settled. A state at a charge of 0 isn't counted, since some of the charge is in a band. If it is counted, then by HSE06's own states, at +1 and 0, (+1/0) lies 0.51 eV inside the conduction band. The energy of so spread an electron depends on the cell. At its one k-point, the perfect crystal's lowest empty level lies 0.78 eV above the conduction-band bottom, and the electron gains up to 0.11 eV by exchange with itself.", "With so narrow a gap in r²SCAN the bands are far from parabolic, so the band mass is rough, and so is a shallow level's depth. Only the nearest neighbours are listed, so longer bonds may be left out.", "The remaining notes are on the crystal's structure and ground state.", "In r²SCAN, a gap as narrow as this crystal's is often half the real one, or less."]}, "run_times": {"this_property": ["Our DFT code, r²SCAN single point (2 atoms, 6×6×6 k-mesh): 4 s on 4 vCPUs (Intel Xeon).", "Our DFT code, HSE06 single point with band energies (2 atoms, 7×7×7 k-mesh, bands at 3 k-points): 10 s on 16 vCPUs (AMD EPYC).", "Our DFT code, r²SCAN single point with band energies (2 atoms, 7×7×7 k-mesh, bands at 4 k-points): 5 s on 4 vCPUs (Intel Xeon).", "Our DFT code, r²SCAN DFPT Γ-point phonons, permittivity and Born charges with their ground state (2 atoms, 9×9×9 k-mesh, 9×9×9 k-mesh for the density and further k-points of its own for the field's response): 20 s on 4 vCPUs (Intel Xeon).", "pydefect, finite-size charge corrections, 7 runs: 2 to 3 s each on 4 vCPUs (AMD EPYC), summing to 15 s.", "Its runs, timed or not, include those on the perfect crystal, and the semilocal search for the defect's structures."]}}